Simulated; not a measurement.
{"formula": "Sr2Bi2O7", "space_group": "Imma", "property": "doping limits", "method": {"name": "r²SCAN supercells of the charged native defects, at one k-point, corrected for their size, and set against HSE06's band edges", "program": "VASP 6.6.1, with our DFT code for the band edges and the permittivity, and pydefect 0.10.1 for the correction", "known_error": "Where two crystals' limits differed by 0.75 eV or more, the one with the lower value had reached the higher measured carrier density in 26 of 26 p-type pairs, mostly against three oxides, and 36 of 47 n-type ones, and in wide gaps the limits can be too hopeful by 0.7 eV or more."}, "notes": ["The limits are from vacancies of Sr, Bi and O; interstitial Sr, Bi and O; the antisites O on Sr, O on Bi, Sr on O, Bi on O, Bi on Sr and Sr on Bi. Net charges are in brackets, with any spin. With its electrons paired, each is taken at its usual charges, or, if it has none, at growing charges of both signs, up to one that is too great for it, and beyond 4 only as far as its ions' full charges lead. Unpaired electrons are tried where one of those states has a level for them. A listed state needn't be the defect's stable one anywhere in the gap, and at a high charge may include carriers that the host traps beside it. The supercell has 88 atoms, and its images lie 11.1 Å apart. There, at one mean-value k-point, away from Γ, VASP relaxed 137 defect structures with PBEsol, and then, with r²SCAN, each defect's best at each charge that it held. A relaxation stops, often at its first step in the second functional, once it is predicted to gain under 4 meV more in the first or 8 meV in the second, and that gain is counted. One that runs out of steps may have up to 50 meV left. The size correction (after Kumagai and Oba) uses a static permittivity of 15 to 24 by axis.", "A limit is the Fermi level at which the first of these native defects costs nothing, and says nothing of whether a dopant dissolves or is shallow."], "structure": {"cell": {"a": 7.814, "b": 10.811, "c": 7.892}, "sites": [["Sr", "4a", 0, 0, 0], ["Sr", "4c", 0.25, 0.25, 0.25], ["Bi", "4b", 0, 0, 0.5], ["Bi", "4d", 0.25, 0.25, 0.75], ["O", "4e", 0, 0.25, 0.8526], ["O", "8h", 0, 0.0949, 0.2747], ["O", "16j", 0.2115, 0.1185, 0.5599]], "relaxed_in": "r²SCAN", "starting_structure": "a guess, made by putting other elements into another crystal's structure, and relaxing or resizing it with learned potentials"}, "values": {"host_band_gap_eV": 1.67, "p_type_limit_above_valence_band_eV": 1.43, "n_type_limit_below_conduction_band_eV": -1.45, "growth_for_these_limits": "the one that needs the least gas"}, "ground_state": {"method": "r²SCAN", "program": "our DFT code", "energy_above_hull_meV_per_atom": 0, "magnetic_order": "none"}, "notes_on_the_results": {"notes": ["Aligned by the mean electrostatic potential, HSE06's valence-band top lies 0.79 eV below r²SCAN's, and its conduction-band bottom 0.14 eV above r²SCAN's, whose gap is 0.74 eV with the supercell's settings. These values leave out spin–orbit coupling, which widens the ground state's gap by 0.04 eV. The chemical potentials are bounded by the crystal's competing phases, calculated in our DFT code with r²SCAN at 0 K, and by O₂ at 1000 K and 1 bar, with free energies from CODATA and the NIST-JANAF tables. Any lower form of its own formula is ignored.", "p-type limit: 1.43 eV, counted from the valence-band top into the gap. With the Fermi level there, Bi on Sr (+) costs nothing. This is with chemical potentials, counted from the elements at 0 K, of −5.56 eV for Sr, −2.40 eV for Bi and −0.67 eV for O, in equilibrium with solid Sr₄Bi₂O₉ (structure by analogy) and solid SrBiO₃ from the Materials Project. By these energies the crystal can't form from O₂ at 1000 K and 1 bar (−1.10 eV for O), so the growth that needs the least of that gas is taken, whether or not it is the best. For p-type doping it is usually the worst. The limit depends on how stable solid Sr₄Bi₂O₉ really is, for which only a predicted structure was used.", "In that growth, with the Fermi level at the valence-band top, the formation energies, in the order in which the donors would pin it, are −1.43 eV for Bi on Sr (+), −2.12 eV for the O vacancy (2+), −1.51 eV for Bi on Sr (2+, spin 1/2), −2.82 eV for interstitial Bi (5+), −2.66 eV for Bi on O (5+), −1.97 eV for interstitial Bi (4+, spin 1/2), −1.35 eV for Bi on Sr (3+), −1.73 eV for Bi on O (4+, spin 1/2), −1.45 eV for Sr on O (4+), −1.03 eV for interstitial Bi (3+), −0.84 eV for Bi on O (3+), −0.09 eV for interstitial Sr (2+), 0.16 eV for Sr on O (3+, spin 1/2), 0.52 eV for interstitial Bi (2+, spin 1/2), 1.17 eV for O on Bi (4+, spin 3/2), 0.96 eV for Bi on O (2+, spin 1/2), 1.20 eV for Sr on O (2+), 1.86 eV for O on Bi (3+, spin 1), 3.08 eV for O on Bi (2+, spin 1/2), 2.95 eV for Bi on O (+), 3.59 eV for O on Sr (+, spin 1/2) and 4.73 eV for O on Bi (+). Where a defect costs more at a greater charge, by these energies it never takes that charge with the Fermi level in the gap. Bi on Sr (+) has 7 O at 2.23 to 2.60 Å, where Sr had 6 O at 2.40 to 2.64 Å.", "n-type limit: −1.45 eV, counted from the conduction-band bottom into the gap, and so inside the band. Only with the Fermi level there would Sr on Bi (3−) cost nothing. This is with chemical potentials, counted from the elements at 0 K, of −5.63 eV for Sr, −2.34 eV for Bi and −0.67 eV for O, in equilibrium with solid SrBiO₃ from the Materials Project and solid SrBi₂O₄ from the Materials Project. By these energies the crystal can't form from O₂ at 1000 K and 1 bar (−1.10 eV for O), so the growth that needs the least of that gas is taken, whether or not it is the best. For p-type doping it is usually the worst.", "In that growth, with the Fermi level at the conduction-band bottom, the formation energies, in the order in which the acceptors would pin it, are 4.34 eV for Sr on Bi (3−), 3.34 eV for interstitial O (2−), 3.72 eV for the Sr vacancy (2−), 9.56 eV for the Bi vacancy (5−), 9.08 eV for the Bi vacancy (4−, spin 1/2), 5.33 eV for Sr on Bi (2−, spin 1/2), 8.23 eV for O on Bi (3−), 3.22 eV for interstitial O (−, spin 1/2), 7.78 eV for O on Bi (2−, spin 1/2), 5.13 eV for the Sr vacancy (−, spin 1/2) and 8.03 eV for O on Bi (−, spin 1). Where a defect costs more at a greater charge, by these energies it never takes that charge with the Fermi level in the gap. Sr on Bi (3−) has 6 O at 2.34 to 2.39 Å, where Bi had 6 O at 2.09 to 2.11 Å.", "O on Sr (2+), Bi on O (7+) and Bi on O (6+) are left out, since each doesn't hold that charge here, and takes electrons from the valence band or from distant atoms. O on Sr (2−), O on Sr (4−), O on Sr (−), O on Sr (3−), O on Bi (5−), O on Bi (7−), O on Bi (4−), O on Bi (6−), Sr on O (2−), Sr on O (−) and Bi on O (−) are left out, since each doesn't hold that charge here, and gives electrons to the conduction band or to distant atoms. Whether a defect holds a charge was tested only in PBEsol or r²SCAN, so a state that is left out might be held with the Fermi level between r²SCAN's band edge and HSE06's. The n-type limit lies beyond r²SCAN's own band edge, so such a state could pin the Fermi level sooner. A hole or an electron in a wide orbital that is made of a band's own states is taken to move with that band's edge from r²SCAN to HSE06. The formation energies above include that change, which is 0.14 eV for interstitial Bi (2+, spin 1/2), 0.14 eV for Sr on O (3+, spin 1/2), 0.28 eV for Bi on O (+), 1.59 eV for Bi on Sr (3+), 0.79 eV for Bi on Sr (2+, spin 1/2), 0.79 eV for the Sr vacancy (−, spin 1/2) and 0.79 eV for Sr on Bi (2−, spin 1/2). Far inside a band, a charge state that wasn't calculated can form first. So may one that the defect doesn't hold at the band's edge. Such a limit can therefore be too hopeful, by up to about 1 eV.", "The remaining notes are on the crystal's structure and ground state.", "At its size, the gap in r²SCAN is typically 20 to 40% too narrow, by our tests, and can be under half the real one."]}, "run_times": {"this_property": ["Our DFT code, r²SCAN single point (22 atoms, 3×3×3 k-mesh): 12 s on 4 vCPUs (AMD EPYC).", "Our DFT code, HSE06 single point with band energies (22 atoms, 48 k-points, bands at 3 k-points): 16 min on 16 vCPUs (AMD EPYC).", "Our DFT code, r²SCAN single point with band energies (22 atoms, 4×4×4 k-mesh, bands at 4 k-points): 23 s on 4 vCPUs (AMD EPYC).", "Our DFT code, r²SCAN DFPT Γ-point phonons, permittivity and Born charges with their ground state (22 atoms, 4×4×4 k-mesh, further k-points of its own for the field's response): 2.1 min on 16 vCPUs (AMD EPYC).", "pydefect, finite-size charge corrections, 177 runs: 2 to 4 s each on 4 vCPUs, summing to 9.2 min.", "Its runs, timed or not, include those on the perfect crystal, and any on an element, but not those behind its hull of competing phases."]}}